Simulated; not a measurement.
{"formula": "GaPOSe3", "space_group": "P1", "property": "elastic stiffness", "method": {"name": "r²SCAN, from the stresses under strains of about 1% with the atoms relaxed, at 0 K", "program": "dft", "known_error": "In our tests of r²SCAN on semiconductors and insulators without moments, the bulk modulus was typically 6% from the measured one (167 crystals), and the shear modulus 4%, mostly too high (57)."}, "notes": ["The constants are the independent ones, in Voigt's notation, with x along a and y in the plane of a and b.", "The first three moduli are a polycrystal's, as Hill's means of Reuss's and Voigt's bounds, and they give the sound speeds and the Debye temperature. The hydrostatic bulk modulus is a single crystal's, in the limit of zero pressure. The minimum conductivity is Cahill's estimate of what vibrations alone would carry in the same solid fully disordered, at high temperature, and isn't the crystal's.", "An elastically stable crystal can still have unstable vibrations.", "The remaining notes are on the crystal's structure and ground state.", "The gap in r²SCAN is typically 20 to 30% too narrow, by our tests."], "caution": "Some of these results are doubtful; see the notes after them.", "structure": {"cell": {"a": 5.493, "b": 6.012, "c": 5.871, "alpha": 120.26, "beta": 114.47, "gamma": 91.11}, "sites": [["Ga", "1a", 0, 0, 0], ["P", "1a", 0.7765, 0.2342, 0.4752], ["O", "1a", 0.8692, 0.0199, 0.2645], ["Se", "1a", 0.1396, 0.6033, 0.7884], ["Se", "1a", 0.4217, 0.3521, 0.2522], ["Se", "1a", 0.6294, 0.1032, 0.6981]], "relaxed_in": "r²SCAN", "starting_structure": "a calculated one from the Open Quantum Materials Database"}, "values": {"bulk_modulus_GPa": 24.2, "shear_modulus_GPa": 16.9, "young_modulus_GPa": 41.2, "poisson_ratio": 0.22, "elastically_stable": true, "elastic_constants_GPa": {"C11": 46.6, "C12": 3.7, "C13": 25.0, "C22": 40.3, "C23": 22.4, "C33": 47.8, "C44": 26.3, "C55": 31.2, "C66": 14.2, "C14": -3.1, "C15": -11.5, "C16": 0.4, "C24": -0.7, "C25": -1.6, "C26": -2.4, "C34": -5.2, "C35": -5.4, "C36": 2.4, "C45": 2.7, "C46": 2.6, "C56": -2.3}, "density_g_per_cm3": 4.02, "hydrostatic_bulk_modulus_GPa": 22.0, "bulk_modulus_bounds_GPa": [22.0, 26.3], "shear_modulus_bounds_GPa": [14.0, 19.9], "universal_anisotropy_index": 2.3, "bulk_over_shear_modulus": 1.43, "young_moduli_along_x_y_z_GPa": [28.6, 26.5, 22.4], "linear_compressibilities_along_x_y_z_per_TPa": [22.6, 24.1, -1.19], "longitudinal_sound_speed_km_per_s": 3.41, "transverse_sound_speed_km_per_s": 2.05, "mean_sound_speed_km_per_s": 2.27, "debye_temperature_K": 233, "minimum_lattice_thermal_conductivity_W_per_m_K": 0.5}, "ground_state": {"method": "r²SCAN", "program": "dft", "energy_above_hull_meV_per_atom": 96, "magnetic_order": "none"}, "notes_on_the_results": {"notes": ["The crystal is so anisotropic that its polycrystal's shear modulus, and what follows from that, is only a rough guide."]}, "run_times": {"this_property": ["r²SCAN relaxation in a fixed cell for the elastic constants, 13 runs (6 atoms, 150 k-points): from 15 s (7 steps) to 82 s (6 steps) on 16 vCPUs, summing to 6.1 min."]}}